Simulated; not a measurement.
{"material": "amorphous La₂O₃", "defect": "interstitial Cu", "method": "These results are calculated by density functional theory, in the hybrid HSE06 unless a key names another functional. The film is modelled by 6 periodic cells, with no surface, which were chosen from 9 for a low energy and a wide gap. First the learned potential PET-MAD-S 1.6 quenched them from the melt at about 400 K/ps, with springs to keep hot anions from pairing. r²SCAN then aged each by keeping whichever of over 100 local disturbances lowered it, and r²SCAN+rVV10 relaxed it to zero stress. Plain r²SCAN then relaxed its atoms once more. Each site is a random hollow of a cell. The film only relaxes about the defect, and isn't melted or annealed with it, so an impurity that was there during growth may be bonded otherwise. The search can move the defect by a bond or more, and to another place at each charge. Our plane-wave PAW DFT code relaxed each charge at fixed volume and spin, first in r²SCAN (500 eV) from distorted starts and from the neighbouring charges' structures, and then in HSE06 (450 eV) from the best of those, at Γ. Spin–orbit coupling and zero-point motion are left out. Charged cells have Kumagai and Oba's correction, and vertical levels that of Gake et al., both in our own code, with the film's dielectric constants from perturbation theory in r²SCAN, at Γ in one to three of its cells.", "known_error": "In our tests, mostly on vacancies, H and main-group guests in oxides and nitrides, a site's thermodynamic level in HSE06 moved by 0.05 eV in VASP at the same structures (root mean square), by 0.2 in a cell four times as large, and by 0.2 with 60% more starts, which moved a mean of six sites by 0.1. Most hardly moved, and a few by 1 eV or more. Those starts moved HSE06's vertical levels by 0.4 eV, and formation energies in both HSE06 and r²SCAN by 0.2, apart from two sites in Si₃N₄. Where we compared them, HSE06's gaps of such cells lay from about 1.5 eV under measured ones (SiO₂ and AlN) to about 1 over (Nb₂O₅), so whether a level near an edge is in a real film's gap isn't settled.", "check_against_measurements": "In HSE06, eleven vertical levels in amorphous oxides were 0.9 eV from measured absorption, photoemission and detrapping energies (root mean square), which misses our bar of 0.6, though an absorption also has the attraction that these leave out. The error in a change was 1.2 eV, against 2.1 for predicting none. HSE06's thermodynamic levels in two silicate glasses failed against redox potentials in melts: under 80% of pairs were in order, and changes were worse than predicting none. A melt compensates each charge and these cells don't, and the errors follow the defect's charge, by about 1 eV for each unit.", "definitions": "A level is the Fermi level at which two relaxed charges are equal in energy, whatever barrier lies between them. A vertical level keeps the atoms of its first charge, and has no attraction between electron and hole. Each method's edges are its own highest filled and lowest empty levels of the same cell with nothing added. They can be tail states, and they and the film's own traps can lie on the miscoordinated atoms that a fast quench leaves. U is the level at which a charge gains an electron less that at which it loses one. It is given only at sites where every carrier is on or beside the defect, and the spin on the Cu changes in both steps with no bond between anions made or broken, so its mean needn't be the difference of the mean levels. A carrier counts as spread if under about half of it lies in a sphere of 15 atoms' volume. So small a cell can't hold a shallow, hydrogen-like state. A state with no unpaired electron is spin-restricted. Each method has its own state of each charge, which is the lowest that it found, except that one with a spread carrier has to be 0.7 eV lower to count, and one with a carrier trapped elsewhere 0.5 eV. Charges that weren't tried can be lower, as the film itself can trap further carriers. A bond is any contact within 0.45 Å of the covalent radii's sum that no third atom bridges at over 80°. Formation energies have the Fermi level at the method's own valence edge, and exchange atoms with fcc Cu. They leave out what the glass itself gained, where undoing the defect shows a gain. If the Cu held all the change, its formal valence would be the charge. An atom's spin or share is that in its Voronoi cell.", "charges_tried": ["+3", "+2", "+1", "0", "−1"], "site": "6 of 6", "place_angstrom": [4.34, -0.23, 10.78], "the_host_cells_atoms_by_number_of_bonds_in_r2scan": {"La": {"5": 3, "6": 23, "7": 14, "8": 2}, "O": {"3": 3, "4": 44, "5": 16}}, "structure_before_relaxing_made_from_the_r2scan_host": {"lattice_angstrom": [[11.763, 0.133, 0.508], [0.148, 12.619, -0.641], [0.507, -0.644, 12.442]], "positions_angstrom": {"La1": [4.9, 6.65, 0.11], "La2": [3.25, 6.05, 3.95], "La3": [11.26, 0.66, 9.32], "La4": [10.27, 8.8, 2.62], "La5": [2.39, 3.33, 6.77], "La6": [8.41, 4.09, 10.87], "La7": [2.24, -0.14, 11.68], "La8": [8.56, 5.63, 2.0], "La9": [11.44, 1.19, 5.77], "La10": [11.15, 10.33, 11.17], "La11": [7.39, 9.09, 0.15], "La12": [10.57, 4.49, 8.13], "La13": [5.77, 4.69, 7.75], "La14": [5.37, 11.52, 13.13], "La15": [9.02, 0.75, 11.76], "La16": [5.88, 3.0, 1.33], "La17": [10.83, 2.67, 1.48], "La18": [8.22, 11.24, 5.18], "La19": [4.63, 0.29, 8.05], "La20": [3.09, 0.0, 4.68], "La21": [10.42, 10.08, 7.62], "La22": [5.29, 2.91, 4.64], "La23": [7.67, 7.21, 9.2], "La24": [2.41, 2.78, 2.23], "La25": [2.46, 9.59, 0.31], "La26": [1.73, 9.49, 4.25], "La27": [8.2, 12.56, 1.99], "La28": [4.46, 2.84, 10.71], "La29": [0.79, 7.15, 7.1], "La30": [11.17, 6.83, 11.3], "La31": [8.42, 7.64, 5.76], "La32": [1.03, 3.37, 10.28], "La33": [7.15, 10.84, 9.11], "La34": [8.69, 2.94, 4.54], "La35": [11.38, 5.59, 4.7], "La36": [5.13, 8.79, 6.54], "La37": [3.19, 6.36, 9.71], "La38": [1.31, 6.09, 0.81], "La39": [11.7, 11.97, 2.15], "La40": [7.97, 1.79, 7.76], "La41": [2.54, 10.24, 7.99], "La42": [5.28, 9.07, 2.79], "O43": [1.47, 4.91, 2.9], "O44": [10.33, 1.34, 3.71], "O45": [7.55, 0.8, 4.77], "O46": [3.27, 7.17, 1.8], "O47": [4.41, 1.22, 3.04], "O48": [1.11, 7.24, 4.57], "O49": [9.79, 9.48, 5.41], "O50": [9.73, 9.42, 0.28], "O51": [0.74, 4.85, 6.16], "O52": [6.69, 0.79, 0.65], "O53": [1.86, 7.25, 11.5], "O54": [3.02, 7.94, 7.86], "O55": [6.02, 2.31, 9.01], "O56": [9.95, 2.95, 6.5], "O57": [3.56, 10.74, 2.41], "O58": [0.97, 1.09, 1.41], "O59": [6.95, 3.37, 6.25], "O60": [11.13, 8.57, 9.47], "O61": [6.77, 7.31, 1.73], "O62": [8.06, 9.31, 7.71], "O63": [3.36, 11.28, 6.01], "O64": [6.32, 3.8, 12.03], "O65": [1.75, 2.03, 4.67], "O66": [10.68, 6.77, 1.2], "O67": [4.11, 1.57, 6.24], "O68": [8.5, 3.43, 0.53], "O69": [10.13, 4.22, 3.13], "O70": [8.18, 4.81, 8.68], "O71": [12.67, 11.51, 9.62], "O72": [6.72, 9.39, 4.86], "O73": [3.74, 2.07, 0.28], "O74": [3.93, 10.87, 11.56], "O75": [0.88, 9.51, 6.49], "O76": [3.46, 4.86, 11.63], "O77": [0.66, 9.4, 2.09], "O78": [10.22, 12.44, 6.68], "O79": [3.91, 8.33, 4.59], "O80": [7.13, 3.88, 3.13], "O81": [4.99, 10.53, 8.24], "O82": [4.28, 4.15, 2.76], "O83": [9.38, 6.87, 3.82], "O84": [7.45, 9.13, 10.51], "O85": [1.0, 11.84, 3.81], "O86": [10.2, 6.61, 6.96], "O87": [9.74, 0.25, 0.97], "O88": [6.65, 10.83, 1.75], "O89": [8.63, 6.46, 11.32], "O90": [9.62, 11.54, 9.63], "O91": [4.85, 8.98, 0.29], "O92": [0.86, 3.81, 0.19], "O93": [3.5, 4.12, 8.79], "O94": [6.42, 6.92, 7.04], "O95": [0.72, 11.12, -0.45], "O96": [9.54, 11.03, 2.99], "O97": [9.22, 2.01, 9.71], "O98": [11.63, 1.48, 11.48], "O99": [3.16, 1.04, 9.76], "O100": [0.98, 5.73, 9.03], "O101": [10.74, 4.51, 10.67], "O102": [6.94, -0.33, 7.74], "O103": [5.66, 6.17, 9.94], "O104": [4.16, 4.63, 5.79], "O105": [12.28, 2.61, 8.56], "Cu106": [4.34, -0.23, 10.78]}}, "gap_in_hse06_ev": 4.62, "gap_in_r2scan_ev": 3.64, "levels": [{"charges": "+3/+2", "above_valence_edge_in_hse06_ev": 0.79, "below_conduction_edge_in_hse06_ev": 3.84, "above_valence_edge_in_r2scan_ev": 0.59}, {"charges": "+2/+1", "above_valence_edge_in_hse06_ev": 2.32, "below_conduction_edge_in_hse06_ev": 2.3, "above_valence_edge_in_r2scan_ev": 1.59}, {"charges": "+1/0", "above_valence_edge_in_hse06_ev": 4.37, "below_conduction_edge_in_hse06_ev": 0.26, "above_valence_edge_in_r2scan_ev": 3.15}, {"charges": "0/−1", "above_valence_edge_in_hse06_ev": 3.07, "below_conduction_edge_in_hse06_ev": 1.55, "above_valence_edge_in_r2scan_ev": 2.8}, {"charges": "+1/−1", "above_valence_edge_in_hse06_ev": 3.72, "below_conduction_edge_in_hse06_ev": 0.9, "above_valence_edge_in_r2scan_ev": 2.97}], "vertical_levels": [{"from_charge": "+3", "to_charge": "+2", "above_valence_edge_in_hse06_ev": 2.09, "below_conduction_edge_in_hse06_ev": 2.53}, {"from_charge": "+2", "to_charge": "+1", "above_valence_edge_in_hse06_ev": 3.64, "below_conduction_edge_in_hse06_ev": 0.98}, {"from_charge": "+1", "to_charge": "+2", "above_valence_edge_in_hse06_ev": 0.91, "below_conduction_edge_in_hse06_ev": 3.72}, {"from_charge": "0", "to_charge": "+1", "above_valence_edge_in_hse06_ev": 1.84, "below_conduction_edge_in_hse06_ev": 2.78}, {"from_charge": "0", "to_charge": "−1", "above_valence_edge_in_hse06_ev": 4.14, "below_conduction_edge_in_hse06_ev": 0.49}, {"from_charge": "−1", "to_charge": "0", "above_valence_edge_in_hse06_ev": 1.93, "below_conduction_edge_in_hse06_ev": 2.69}], "u_by_charge_in_hse06_ev": {"+2": 1.54, "+1": 2.04, "0": -1.29}, "states_in_hse06": [{"charge": "+3", "unpaired_electrons": 0, "carriers": "on or beside the defect", "lowest_of_the_charges_tried_at_fermi_levels": "below 0.79 eV", "formation_energy_in_r2scan_ev": -3.89, "correction_included_in_hse06_ev": 0.94, "bonds_of_the_added_Cu": "O at 1.82, O at 1.83, O at 1.84, O at 1.88 Å", "other_minima": [{"uncorrected_energy_over_this_in_hse06_ev": 0.62, "unpaired_electrons": 2}], "unpaired_electrons_tried_in_either_method": [0, 2], "starts": {"HSE06": 3, "r²SCAN": 19}, "largest_force_ev_per_angstrom": 0.04, "relaxed_positions_of_atoms_that_moved_over_0.15_angstrom": {"La1": [4.91, 6.71, -0.04], "La11": [7.41, 9.14, -0.02], "La14": [5.26, 11.66, 13.16], "La21": [10.59, 10.02, 7.57], "La23": [7.63, 7.14, 9.07], "La25": [2.3, 9.54, 0.37], "La33": [7.48, 10.94, 8.93], "O44": [10.45, 1.37, 3.86], "O46": [3.36, 7.32, 1.67], "O56": [9.86, 2.84, 6.57], "O60": [11.27, 8.61, 9.5], "O61": [6.68, 7.58, 1.55], "O62": [8.24, 9.27, 7.72], "O63": [3.64, 11.18, 6.27], "O74": [3.87, 10.66, 11.29], "O81": [5.08, 10.43, 8.9], "O84": [6.95, 9.11, 10.32], "O88": [6.54, 10.82, 1.51], "O89": [8.6, 6.54, 11.17], "O90": [9.65, 11.5, 9.78], "O91": [4.65, 9.19, -0.38], "O97": [9.11, 1.93, 9.8], "Cu106": [5.05, -2.99, 11.23]}}, {"charge": "+2", "unpaired_electrons": 1, "carriers": "on or beside the defect", "lowest_of_the_charges_tried_at_fermi_levels": "above 0.79 eV and below 2.32 eV", "formation_energy_in_r2scan_ev": -3.3, "correction_included_in_hse06_ev": 0.51, "bonds_of_the_added_Cu": "O at 1.90, O at 1.95, O at 1.98, O at 2.01 Å", "atoms_with_most_spin": [{"atom": "Cu106", "spin": 0.7}], "unpaired_electrons_tried_in_either_method": [1], "starts": {"HSE06": 1, "r²SCAN": 14}, "largest_force_ev_per_angstrom": 0.013, "relaxed_positions_of_atoms_that_moved_over_0.15_angstrom": {"La11": [7.46, 9.1, -0.02], "La14": [5.27, 11.69, 13.13], "La25": [2.3, 9.53, 0.32], "La27": [8.12, 12.43, 1.93], "La33": [7.4, 10.89, 8.99], "La42": [5.36, 9.18, 2.9], "O44": [10.43, 1.33, 3.83], "O46": [3.31, 7.31, 1.72], "O53": [1.65, 7.2, 11.55], "O61": [6.6, 7.61, 1.56], "O62": [8.21, 9.26, 7.74], "O63": [3.54, 11.24, 6.14], "O74": [3.96, 10.77, 11.42], "O81": [5.03, 10.4, 8.63], "O84": [6.99, 9.07, 10.4], "O88": [6.5, 10.77, 1.44], "O91": [4.08, 8.65, -0.93], "O103": [5.7, 5.94, 9.77], "Cu106": [4.87, -3.13, 11.03]}}, {"charge": "+1", "unpaired_electrons": 0, "carriers": "on or beside the defect", "lowest_of_the_charges_tried_at_fermi_levels": "above 2.32 eV and below 3.72 eV", "formation_energy_in_r2scan_ev": -1.71, "correction_included_in_hse06_ev": 0.18, "bonds_of_the_added_Cu": "O at 1.91, O at 1.95, O at 2.33 Å", "other_minima": [{"uncorrected_energy_over_this_in_hse06_ev": 0.11, "unpaired_electrons": 0}, {"uncorrected_energy_over_this_in_hse06_ev": 1.43, "unpaired_electrons": 0}], "unpaired_electrons_tried_in_either_method": [0, 2], "starts": {"HSE06": 4, "r²SCAN": 18}, "largest_force_ev_per_angstrom": 0.023, "relaxed_positions_of_atoms_that_moved_over_0.15_angstrom": {"La11": [7.53, 9.1, 0.08], "La14": [5.32, 11.66, 13.19], "La33": [7.33, 10.84, 9.08], "La42": [5.36, 9.15, 2.94], "O46": [3.32, 7.32, 1.71], "O53": [1.63, 7.2, 11.54], "O61": [6.58, 7.57, 1.6], "O63": [3.47, 11.28, 6.12], "O81": [4.98, 10.36, 8.51], "O84": [7.23, 9.1, 10.53], "O88": [6.55, 10.77, 1.54], "O91": [3.99, 8.55, -1.04], "O103": [5.72, 5.86, 9.81], "Cu106": [4.69, -3.33, 10.77]}}, {"charge": "0", "unpaired_electrons": 1, "carriers": "on or beside the defect", "formation_energy_in_r2scan_ev": 1.44, "bonds_of_the_added_Cu": "O at 2.10, O at 2.13, O at 2.27, La at 3.17 Å", "atoms_with_most_spin": [{"atom": "Cu106", "spin": 0.43}, {"atom": "La33", "spin": 0.12, "from_the_added_atom_angstrom": 3.2, "bonds": "O at 2.23, O at 2.28, O at 2.34, O at 2.51, O at 2.66, Cu at 3.17 Å"}], "other_minima": [{"uncorrected_energy_over_this_in_hse06_ev": -0.41, "unpaired_electrons": 1, "carriers": "some trapped elsewhere in the film"}], "unpaired_electrons_tried_in_either_method": [1], "starts": {"HSE06": 3, "r²SCAN": 18}, "largest_force_ev_per_angstrom": 0.019, "relaxed_positions_of_atoms_that_moved_over_0.15_angstrom": {"La3": [11.16, 0.72, 9.43], "La7": [2.07, -0.13, 11.67], "La14": [5.43, 11.5, 13.36], "La15": [8.69, 0.65, 11.81], "O47": [4.26, 1.23, 3.11], "O52": [6.69, 0.9, 1.11], "O55": [6.0, 2.47, 8.86], "O62": [8.16, 9.19, 7.73], "O65": [1.63, 1.99, 4.76], "O74": [4.03, 11.08, 11.61], "O81": [5.0, 10.4, 8.12], "O93": [3.38, 4.05, 8.85], "O97": [9.12, 1.96, 9.81], "O98": [11.86, 1.52, 11.49], "O99": [3.51, 0.8, 9.93], "Cu106": [4.95, -0.03, 11.27]}}, {"charge": "−1", "unpaired_electrons": 0, "carriers": "on or beside the defect", "lowest_of_the_charges_tried_at_fermi_levels": "above 3.72 eV", "formation_energy_in_r2scan_ev": 4.24, "correction_included_in_hse06_ev": -0.07, "bonds_of_the_added_Cu": "O at 2.20, La at 2.92, La at 2.99, La at 3.09, La at 3.12, La at 3.44 Å", "unpaired_electrons_tried_in_either_method": [0], "starts": {"HSE06": 2, "r²SCAN": 22}, "largest_force_ev_per_angstrom": 0.014, "relaxed_positions_of_atoms_that_moved_over_0.15_angstrom": {"La14": [5.43, 11.5, 13.34], "La15": [8.72, 0.66, 11.8], "La27": [8.32, 12.52, 2.08], "O47": [4.25, 1.23, 3.12], "O52": [6.72, 0.95, 1.2], "O55": [5.94, 2.51, 8.79], "O62": [8.18, 9.2, 7.72], "O74": [3.92, 10.94, 11.77], "O96": [9.69, 10.98, 3.02], "Cu106": [5.64, 0.37, 11.41]}}]}